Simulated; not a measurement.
{"formula": "Zn4In2O7", "space_group": "P6_3/mmc", "property": "band gap", "method": {"name": "HSE06, without phonons or spin–orbit coupling, but for the values that name the coupling", "program": "dft", "known_error": "In our tests on 31 oxides and halides of Zn, Cd, Ga, In, Ge, Sn or Sb, HSE06's gap was nearly always narrower than the measured one, by 0.55 eV on average."}, "structure": {"cell": {"a": 3.388, "c": 33.008}, "sites": [["Zn", "4e", 0, 0, 0.1665], ["Zn", "4f", "1/3", "2/3", 0.0906], ["In", "2a", 0, 0, 0], ["In", "2c", "1/3", "2/3", 0.25], ["O", "2b", 0, 0, 0.25], ["O", "4e", 0, 0, 0.1071], ["O", "4f", "1/3", "2/3", 0.0314], ["O", "4f", "1/3", "2/3", 0.1836]], "relaxed_in": "r²SCAN", "starting_structure": "a calculated one from the Alexandria database"}, "values": {"band_gap_eV": 2.27, "gap_type": "direct", "valence_top_at": "Γ", "conduction_bottom_at": "Γ", "least_direct_gap_eV": 2.27, "band_gap_with_spin_orbit_eV": 2.26}, "ground_state": {"method": "r²SCAN", "program": "dft", "energy_above_hull_meV_per_atom": 79, "band_gap_eV": 1.13, "magnetic_order": "none"}, "notes_on_the_results": {"notes": ["The gap with spin–orbit coupling is HSE06's, less the 0.01 eV that the coupling takes from the gap in r²SCAN on this structure."]}, "run_times": {"this_property": ["HSE06 single point with band energies (26 atoms, 64 k-points, bands at 2 k-points): 39 s on 16 vCPUs (AMD EPYC).", "r²SCAN+SOC single point with band energies (26 atoms, 49 k-points, with a search for the band edges over many further k-points): 18 s on 16 vCPUs (AMD EPYC).", "Together these used 15 vCPU-minutes.", "Of these, the runs added for a study of the band edges with spin–orbit coupling (methods run: r²SCAN+SOC) used 4.8 vCPU-minutes.", "A calculation may also rest on runs that weren't added for it."]}}